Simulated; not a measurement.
{"step": "acac* + N2H4* → Hacac* + NH2NH*", "abbreviations": {"Hacac": "acetylacetone (enol), C5H8O2", "acac": "acetylacetonate, C5H7O2"}, "face": "Rh(211)", "about": "Part of a network of reactions for the thermal atomic layer deposition of Rh on itself. The slab was cut from the crystal at rev-vdW-DF2's lattice (a = 3.811 Å), and is 8.4 Å thick, with its lowest 50% of atoms held. It has (111) terraces three atoms wide, between (100) steps. In rev-vdW-DF2's tests of this slab with Cl, CO and an adatom, a finer k-mesh than the energies' moved an energy of adsorption by up to 0.02 eV (1.3%), a wider cell (where the site was the same) by 0.006 eV (0.4%), and more held layers by 0.03 eV (1.7%), where the percentages are of those energies' mean size. The clean slab has no moment in rev-vdW-DF2, but r²SCAN+rVV10 has a magnetic state that is 2 meV an atom lower, which isn't used.", "method": "Plane-wave PAW DFT in our DFT code. rev-vdW-DF2 made the structures and vibrations, from starts that learned potentials proposed, and r²SCAN+rVV10, optB88-vdW and RPBE are single points on those structures. optB88-vdW is close kin to rev-vdW-DF2, so their agreement shows little, and RPBE has no dispersion, so it binds large fragments too weakly. A star marks what is adsorbed. Each fragment is alone in its cell on a clean face, where a film that grows is crowded and rough. Energies are electronic, with no zero-point energy unless they say so. The slab is Rh72, with its lowest 36 atoms held, in a cell of 1.07 nm² by 25 Å, with a dipole correction. Its k-mesh is 2×2 shifted for structures and 3×3 for energies, which are extrapolated from a Gaussian smearing of 0.2 eV. Each energy had a search for lower electronic states. rev-vdW-DF2's also tested for a magnet, and the other methods have spin only where it found one. Wavenumbers are with the slab held still, so by the reduced mass the stretch of a bond to one of its atoms is too low, by up to about half where that atom is much the lighter. Reactants and products are each at their lowest found, and apart, from runs that aren't among those timed here. Atoms count as bonded within 1.22 times the sum of their covalent radii plus 0.1 Å, and hollows of different stacking aren't told apart.", "search": "The learned potential PET-MAD began 18 scans and 40 guesses with the bonds half made, and refined the lowest, which it also tried at 24 other places. Another learned potential climbed from 32 copies of the lowest tops. DFT tried 3 of the lowest paths, and a lower one may exist. Moves between sites and conformers are taken to be faster than the step. One calculator jumped between all these structures, which is the likely cause of any warning on its trajectory's energy.", "known_errors": ["Against 15 barriers of small molecules on Ru, Rh, Ir and NiAl, derived from measurements (three are those of functionals that match molecular beams, one of them RPBE), the mean absolute error was 0.41 eV (46% of the mean size) in rev-vdW-DF2, 0.50 (55%) in r²SCAN+rVV10, 0.35 (39%) in optB88-vdW and 0.16 (18%) in RPBE. On average rev-vdW-DF2 put the 7 from the gas 0.56 eV (77%) too low, the 5 splittings on the surface 0.29 eV (31%) too low and the 3 recombinations 0.28 eV (22%) too high. In rev-vdW-DF2, 29 differences between them of over 0.2 eV (0.87 on average) were 58% off, and 86% had the right sign. So rev-vdW-DF2 missed our pass mark (0.2 eV and 25%, with differences under 50% off and 85% right in sign). RPBE met it. Trends between faces are barely tested. No measured case had a halogen, a precursor or a large ligand, or was on Mo or a silicide.", "A random 162 steps were searched again on PET-MAD alone, about three times as hard and from another seed. In rev-vdW-DF2 its top was over 0.1 eV lower (about 14% of a typical barrier) in 24, and that much higher in 11. Only 10 of the lower ones were converged saddles that lead to the products, and those were at most 0.5 eV lower.", "As a test of the program alone, VASP made r²SCAN+rVV10 single points on the same structures for 1099 steps of smaller fragments without spin. Its barriers differed from our DFT code's by a mean 0.004 eV (0.6% of their mean size), and by at most 0.03."], "outcome": "The top is a saddle that was converged on DFT's forces, with a negative curvature along its mode. DFT relaxations from its two sides gave the structures before and after it. Those could stop at 0.05 eV/Å, so either may be a shelf and no true minimum.", "top_above_the_reactants_eV": {"rev-vdW-DF2": 0.41, "r²SCAN+rVV10": 0.45, "optB88-vdW": 0.44, "RPBE": 0.63, "range": "0.22 eV, 46% of their mean size (0.04 eV without RPBE)"}, "reaction_energy_eV": {"rev-vdW-DF2": -0.12, "r²SCAN+rVV10": -0.12, "optB88-vdW": -0.06, "RPBE": 0.0, "range": "0.12 eV, of values near zero (0.06 eV without RPBE)", "signs": "too near zero to tell"}, "rates": {"about": "By transition-state theory, at kT/h over the highest in free energy of the top and the two sides, with no tunnelling, diffusion or count of equivalent paths. Where two fragments meet, a constant is per site, and is to be multiplied by both coverages. The adsorbate's atoms vibrate harmonically on a rigid slab, with imaginary modes and those under 50 cm⁻¹ raised to that, which understates the entropy of what is loosely bound.", "°C": [200, 300, 400], "forward": {"rev-vdW-DF2_zero_point_change_to_the_top_eV": -0.08, "rev-vdW-DF2_prefactor_over_the_top_at_300_°C_per_s": "2.1e+11", "log10_rate_constant_per_s": {"rev-vdW-DF2": [7.8, 8.4, 8.8], "r²SCAN+rVV10": [7.5, 8.1, 8.6], "optB88-vdW": [7.6, 8.2, 8.7], "RPBE": [5.6, 6.5, 7.2], "range": [2.2, 1.9, 1.6], "range_without_RPBE": [0.3, 0.3, 0.2]}}, "backward": {"rev-vdW-DF2_zero_point_change_to_the_top_eV": -0.07, "rev-vdW-DF2_prefactor_over_the_top_at_300_°C_per_s": "2.2e+12", "log10_rate_constant_per_s": {"rev-vdW-DF2": [7.3, 8.2, 8.8], "r²SCAN+rVV10": [6.9, 7.9, 8.6], "optB88-vdW": [7.8, 8.6, 9.1], "RPBE": [6.4, 7.4, 8.2], "range": [1.4, 1.2, 0.9], "range_without_RPBE": [0.9, 0.7, 0.5]}}}, "in_rev-vdW-DF2": {"apart": {"acac*": "O to 1 Rh (×2); C to 1 Rh (×2)", "N2H4*": "N to 1 Rh (×2)", "Hacac*": "C to 1 Rh (×3); O to 1 Rh", "NH2NH*": "N to 2 Rh; N to 1 Rh"}, "along_the_path": {"before": {"eV_against_the_top_on_the_structures_mesh": -0.54, "parting_N15–H16_Å": 1.04, "forming_O14–H16_Å": 1.83, "bonded": "C to 1 Rh (×3); O to 1 Rh (×2); N to 1 Rh (×2)"}, "top": {"eV_against_the_top_on_the_structures_mesh": 0.0, "parting_N15–H16_Å": 1.56, "forming_O14–H16_Å": 1.07, "bonded": "C to 1 Rh (×3); O to 1 Rh; N to 1 Rh (×2)"}, "after": {"eV_against_the_top_on_the_structures_mesh": 0.0, "parting_N15–H16_Å": 1.76, "forming_O14–H16_Å": 1.02, "bonded": "C to 1 Rh (×3); O to 1 Rh; N to 1 Rh (×2)"}}, "at_the_top": {"bonds_to_the_slab_Å": {"C5–Rh(s)": [2.16], "O6–Rh(s)": [2.06], "C7–Rh(s)": [2.13], "C9–Rh(s)": [2.16], "N15–Rh(s)": [2.08], "N18–Rh(s)": [2.12]}, "own_bonds_Å": {"C1–C5": 1.51, "C5–O6": 1.34, "C5–C7": 1.46, "C7–C9": 1.47, "C9–C10": 1.51, "C9–O14": 1.38, "N15–N18": 1.46}, "bader_charge_e": -0.54, "bader_charges_e": {"C1": 0.03, "C5": 0.57, "O6": -1.02, "C7": -0.1, "C9": 0.48, "C10": 0.02, "O14": -1.09, "N15": -0.68, "N18": -0.67}, "work_function_eV": {"clean": 5.15, "with_it": 4.25}, "d_band_centre_of_the_bonded_atoms_when_clean_eV": -1.65, "largest_move_of_a_slab_atom_Å": 0.13, "wavenumbers_cm-1": "177i 59 95 102 153 160 165 184 188 219 223 235 300 319 350 376 398 464 478 502 557 580 597 656 766 831 832 859 955 979 989 992 1051 1067 1102 1167 1179 1228 1259 1336 1341 1347 1350 1395 1410 1416 1421 1439 1545 1955 2902 2922 2977 2991 3005 3017 3061 3281 3332 3369", "structure_Å": "C1 0.00 0.00 2.77; H2 0.22 0.01 3.85; H3 0.14 -1.03 2.40; H4 -1.04 0.31 2.62; C5 0.97 0.92 2.07; O6 2.23 0.46 1.97; C7 0.75 2.34 1.85; H8 1.67 2.93 1.74; C9 -0.46 3.17 1.96; C10 -0.27 4.62 2.34; H11 0.56 5.06 1.76; H12 -1.17 5.21 2.14; H13 -0.03 4.68 3.41; O14 -1.62 2.58 2.41; N15 -3.89 3.63 1.86; H16 -2.47 3.23 2.37; H17 -4.62 4.05 2.44; N18 -4.34 2.30 1.46; H19 -5.34 2.14 1.64; H20 -3.78 1.57 1.94; Rh(s) 0.54 1.32 -0.01; Rh(s) 2.62 -0.36 0.12; Rh(s) -1.45 3.00 0.05; Rh(s) -3.69 4.70 0.08; Rh(s) -3.98 2.19 -0.63"}}, "notes_on_the_results": {"doubts": ["The minimum just before the top, with the reactants side by side, lies 0.12 eV below them apart, so the barrier from there is that much higher."]}, "run_times": ["a search for a fragment's poses with the learned potential PET-MAD (86 atoms): 1,027 s on 16 vCPUs (Intel Xeon).", "a search for a step's saddles with the learned potential PET-MAD (92 atoms): 1,883 s on 16 vCPUs (Intel Xeon).", "rev-vdW-DF2 search for a saddle and its ends in our DFT code, with the learned potential PET-MAD choosing the steps, 2 runs (92 atoms): 717 to 796 s each on 16 vCPUs (Intel Xeon).", "rev-vdW-DF2 relaxation of a slab in our DFT code (72 atoms): 34 s on 16 vCPUs (AMD EPYC).", "rev-vdW-DF2 single point on a slab in our DFT code, with a search for lower electronic states, 3 runs (72 to 92 atoms): 25 to 904 s each on 16 vCPUs (AMD EPYC, Intel Xeon).", "r²SCAN+rVV10 single point on a slab in our DFT code, with a search for lower electronic states, 2 runs (72 to 92 atoms): 122 to 262 s each on 16 vCPUs (AMD EPYC, Intel Xeon).", "optB88-vdW single point on a slab in our DFT code, with a search for lower electronic states, 2 runs (72 to 92 atoms): 38 to 109 s each on 16 vCPUs (AMD EPYC, Intel Xeon).", "RPBE single point on a slab in our DFT code, with a search for lower electronic states, 2 runs (72 to 92 atoms): 29 to 54 s each on 16 vCPUs (AMD EPYC).", "searches for saddles and their ends with a learned potential, and not DFT (92 atoms): 27 s on one shared H100.", "rev-vdW-DF2 force constants of an adsorbate by finite differences in our DFT code, 4 runs (92 atoms): 528 to 1,755 s each on 16 vCPUs (AMD EPYC, Intel Xeon)."]}